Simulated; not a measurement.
{"formula": "Li2Cu2HfS4", "space_group": "C2/m", "property": "orbital make-up of the electronic states", "method": {"name": "r²SCAN, with Löwdin's projections of the states", "program": "our DFT code", "known_error": "In our tests on 61 crystals, our DFT code and VASP agreed within 0.05 eV on a centre and 1 point on a share nine times in ten, but another choice of orbitals often changes a share by 10 to 60% of itself, and typically moves a centre by 0.1 eV, or by 0.3 for an early metal's d and 0.7 for a metal's p."}, "notes": ["Our DFT code projects the states on free atoms' orbitals, made orthogonal by Löwdin's method, and our own script averages over energy, so counts and shares are approximate.", "A shell's centre is the mean energy of the middle 80% of its filled states, over all its element's atoms, and its marks are the means around their 10% and 90% points. Its count includes its share of the bonds, so a formally empty shell has one too.", "Energies are from the valence-band top, and states are counted down to −12 eV, or −17 for Hf 5d and S 3p. A shell may have gaps between its marks, so its centre is a mean and needn't be a level. Weight in a distant band can pull a mark far out, and the centre too.", "The shares of the highest filled and the lowest empty state are means over any states that are degenerate with them. Those within 0.3 eV can differ, since a flatter band nearby can outweigh that state.", "The rest of the states lies in shells that aren't named, such as most elements' outer s, or in no orbital, as between the atoms. Most metals' empty p shells aren't projected on, so their neighbours' counts and shares take in part of that weight.", "These states are calculated without spin–orbit coupling, which would split Hf 5d.", "The remaining notes are on the crystal's structure and ground state.", "r²SCAN puts Cu's and Ag's filled d levels too high, so such a compound's gap is typically 0.6 to 1.1 eV too narrow, and can close."], "structure": {"cell": {"a": 13.732, "b": 3.645, "c": 7.035, "beta": 120.04}, "sites": [["Li", "4i", 0.1564, 0, 0.5322], ["Cu", "4i", 0.3224, 0, 0.0253], ["Hf", "2a", 0, 0, 0], ["S", "4i", 0.2182, 0, 0.2163], ["S", "4i", 0.4903, 0, 0.7364]], "relaxed_in": "r²SCAN", "starting_structure": "a calculated one, made by putting other elements into a structure from the Materials Project or the Crystallography Open Database and relaxing it with the learned potential PET-OMat"}, "values": {"filled_shells": {"Cu 3d": {"electrons_per_atom": 9.7, "centre_eV": -2.36, "lower_mark_eV": -4.2, "upper_mark_eV": -1.0}, "Hf 5d": {"electrons_per_atom": 2.8, "centre_eV": null, "lower_mark_eV": null, "upper_mark_eV": -1.6}, "S 3p": {"electrons_per_atom": 4.9, "centre_eV": -3.79, "lower_mark_eV": -5.7, "upper_mark_eV": -1.1}}, "shares_within_0.3_eV_of_the_valence_band_top_percent": {"S 3p": 55, "Cu 3d": 41, "Hf 5d": 2, "the rest": 2}, "shares_within_0.3_eV_of_the_conduction_band_bottom_percent": {"Hf 5d": 73, "S 3p": 14, "Cu 3d": 3, "the rest": 10}, "shares_of_the_highest_filled_state_percent": {"S 3p": 59, "Cu 3d": 39, "the rest": 1}, "shares_of_the_lowest_empty_state_percent": {"Hf 5d": 77, "S 3p": 11, "Cu 3d": 2, "the rest": 10}}, "ground_state": {"method": "r²SCAN", "program": "our DFT code", "energy_above_hull_meV_per_atom": 33, "magnetic_order": "none"}, "notes_on_the_results": {"notes": ["Part of Hf 5d lies far down, among the s bands, which pull its lower mark down to −12.1 eV, and can pull its centre too, which comes out at −4.66 eV, so neither is given as a value."]}, "run_times": {"this_property": ["Our DFT code, r²SCAN single point with density of states (9 atoms, 405 k-points, 2,304-point k-mesh for the density of states): 40 s on 16 vCPUs (Intel Xeon)."]}}